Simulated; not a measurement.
{"formula": "BaZrWN4", "space_group": "P2_1/m", "property": "orbital make-up of the electronic states", "method": {"name": "r²SCAN, with Löwdin's projections of the states", "program": "our DFT code", "known_error": "In our tests on 61 crystals, our DFT code and VASP agreed within 0.05 eV on a centre and 1 point on a share nine times in ten, but another choice of orbitals often changes a share by 10 to 60% of itself, and typically moves a centre by 0.1 eV, or by 0.3 for an early metal's d and 0.7 for a metal's p."}, "notes": ["Our DFT code projects the states on free atoms' orbitals, made orthogonal by Löwdin's method, and our own script averages over energy, so counts and shares are approximate.", "A shell's centre is the mean energy of the middle 80% of its filled states, over all its element's atoms, and its marks are the means around their 10% and 90% points. Its count includes its share of the bonds, so a formally empty shell has one too.", "What a shell has below the lowest energy that is counted, as in the 2s bands of N, O and F, is left out, so its count can be short.", "Energies are from the valence-band top, and states are counted down to −12 eV, or −17 for Ba 5p. A shell may have gaps between its marks, so its centre is a mean and needn't be a level. Weight in a distant band can pull a mark far out, and the centre too.", "The shares of the highest filled and the lowest empty state are means over any states that are degenerate with them. Those within 0.3 eV can differ, since a flatter band nearby can outweigh that state.", "The rest of the states lies in shells that aren't named, such as most elements' outer s, or in no orbital, as between the atoms. Most metals' empty p shells aren't projected on, so their neighbours' counts and shares take in part of that weight.", "The empty d shell of Ba is projected on for the shares, and not for the counts.", "The d shell of Ba is wide enough to take in part of the neighbours' states, so its weight in the filled states can be too high.", "These states are calculated without spin–orbit coupling, which would split Ba 5p and W 5d.", "The remaining notes are on the crystal's structure and ground state.", "The gap in r²SCAN is typically 20 to 30% too narrow, by our tests."], "values": {"filled_shells": {"Ba 5p": {"electrons_per_atom": 6.0, "centre_eV": -11.91, "lower_mark_eV": -13.2, "upper_mark_eV": -11.1}, "Zr 4d": {"electrons_per_atom": 2.0, "centre_eV": -2.93, "lower_mark_eV": -4.4, "upper_mark_eV": -1.4}, "W 5d": {"electrons_per_atom": 3.6, "centre_eV": -3.73, "lower_mark_eV": -5.0, "upper_mark_eV": -2.3}, "N 2p": {"electrons_per_atom": 4.2, "centre_eV": -2.35, "lower_mark_eV": -4.3, "upper_mark_eV": -0.7}}, "shares_within_0.3_eV_of_the_valence_band_top_percent": {"N 2p": 91, "Zr 4d": 2, "W 5d": 2, "Ba 5d": 1, "the rest": 4}, "shares_within_0.3_eV_of_the_conduction_band_bottom_percent": {"Zr 4d": 44, "W 5d": 25, "N 2p": 12, "Ba 5d": 10, "the rest": 9}, "shares_of_the_highest_filled_state_percent": {"N 2p": 94, "W 5d": 3, "Ba 5d": 1, "the rest": 3}, "shares_of_the_lowest_empty_state_percent": {"Zr 4d": 46, "W 5d": 20, "Ba 5d": 13, "N 2p": 10, "the rest": 11}}, "structure": {"cell": {"a": 5.772, "b": 5.906, "c": 7.399, "beta": 108.72}, "sites": [["Ba", "2e", 0.2191, 0.25, 0.4386], ["Zr", "2e", 0.3191, 0.25, 0.9673], ["W", "2e", 0.7728, 0.25, 0.8462], ["N", "2e", 0.001, 0.25, 0.077], ["N", "2e", 0.9729, 0.25, 0.6933], ["N", "4f", 0.4559, 0.5122, 0.177]], "relaxed_in": "r²SCAN", "starting_structure": "a calculated one from the Alexandria database"}, "ground_state": {"method": "r²SCAN", "program": "our DFT code", "energy_above_hull_meV_per_atom": 52, "magnetic_order": "none"}, "notes_on_the_results": {"notes": ["The highest energy at which Ba 5p holds most of the states is −11.32 eV, and the next band begins 6.30 eV above that."]}, "run_times": {"this_property": ["Our DFT code, r²SCAN single point with density of states, 2 runs (14 atoms, 100 k-points, 800-point k-mesh for the density of states): 29 s each on 16 vCPUs (AMD EPYC).", "Of these, the runs added for the analysis of the shells (methods run: r²SCAN) used 7.7 vCPU-minutes.", "Of these, the runs added for the analysis of the band edges (methods run: r²SCAN) used 7.7 vCPU-minutes.", "A calculation may also rest on runs that weren't added for it."]}}